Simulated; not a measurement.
{"material": "amorphous As₄₀Ge₂₅Se₃₅", "family": "selector and phase-change alloys", "design": {"base": "Ge", "second": "Se", "second_percent": 35, "third": "As", "third_percent": 40, "fourth": null, "fourth_percent": 0}, "nominal_atomic_percent": {"As": 40.0, "Ge": 25.0, "Se": 35.0}, "method": "One cell of this glass, which learned potentials quenched from the melt and DFT then relaxed. One cell's values scatter about the glass's. The melts were cooled under a load, which was chosen to bring six trial glasses near their measured densities. So fast a quench leaves more disorder than a real glass has, and the composition may really crystallise or unmix. VASP then calculated the cells in r²SCAN+rVV10 at one k-point, without spin. A learned potential proposes how the ions follow a strain or a field, and directions in which it slides are pinned. That can leave one cell's modulus a fifth too high. The moduli are Voigt's averages, an upper bound. Neighbours are counted within 0.4 Å of the sum of their covalent radii but not across four-membered rings, and their means are over the atoms. The mean bond length averages each kind of bond's median. The formation energy is from the elements' crystals and molecules, with no correction. The electrons' responses are plain r²SCAN's. The spectrum is of independent electrons on a finer mesh, with the empty bands raised by HSE06's shift. Tauc's line is fitted where α is 100,000 to 400,000 per cm. The index is at 1550 nm, from that spectrum alone. The index leaves out the defects' absorption, below the Tauc gap or under 0.25 eV in r²SCAN. A nearly gapless cell's index can be a fifth from the others'.", "check_against_measurements": {"summary": "Against measurements on chalcogenide films and glasses, this method's mean error, and its root-mean-square error in a change, were: density 3% low and 4% (32 cases, and 1 with no value); Young's modulus 14% low and 20% (32 cases); index 7% high and 11% (18 cases); dielectric constant κ 4% high and 24% (8 cases, and 2 with no value); Tauc gap 22% low and 29% (27 cases). Over amorphous materials of all sorts, they were 1% high and 2% for 50 bond lengths, and 1% high and 13% for 53 coordination numbers. Between like materials the Tauc gap did no better than predicting no change. There were too few cases to judge dielectric constant κ. No formation energy or thermal conductivity was compared.", "properties": {"density": {"bar": "met", "least_change_taken_as_resolved": "10%"}, "Young's modulus": {"bar": "missed, with an error in a change of 20%, against a bar of 13% and 44% for predicting no change", "least_change_taken_as_resolved": "22%"}, "refractive index": {"bar": "missed, with an error in a change of 11%, against a bar of 3.5% and 22% for predicting no change", "least_change_taken_as_resolved": "13%"}, "mean bond length": {"bar": "missed, with an error in a change of 2.7% among films, against a bar of 2% and 22% for predicting no change", "least_change_taken_as_resolved": "4%"}, "mean coordination number": {"bar": "missed, with an error in a change of 13% (15% among films), against a bar of 10% and 69% for predicting no change", "least_change_taken_as_resolved": "17%"}}, "failed": {"Tauc gap, between like materials": "an error in a change of 29%, against a bar of 9% and 24% for predicting no change"}}, "atoms_in_the_cell": {"As": 40, "Ge": 25, "Se": 35}, "density_g_per_cm3": 4.709, "youngs_modulus_gpa": 28.57, "mean_coordination": 2.88, "mean_bond_length_angstrom": 2.445, "formation_energy_ev_per_atom": -0.04, "bulk_modulus_gpa": 21.306, "shear_modulus_gpa": 11.191, "failures": [], "structure_from_the_learned_potential": {"cubic_cell_side_angstrom": 13.794, "positions_angstrom": {"As": [[9.318, 1.633, 9.827], [1.518, 3.25, 7.671], [10.838, 2.391, 8.044], [3.295, 9.158, 0.535], [3.098, 5.557, 10.967], [8.216, 8.677, 6.075], [1.74, 8.977, 9.346], [7.536, 0.567, 12.339], [7.06, 4.579, 10.2], [10.772, 4.63, 9.148], [9.968, 10.395, 6.69], [7.211, 8.762, 8.35], [2.527, 11.419, 11.859], [11.554, 8.676, 7.547], [9.468, 9.683, 2.658], [8.961, 0.645, 5.931], [5.116, 7.479, 8.233], [9.271, 3.768, 11.009], [12.972, 2.252, 4.376], [10.081, 7.121, 6.284], [0.963, 1.203, 13.553], [13.128, 9.258, 4.328], [3.004, 13.784, 3.723], [8.948, 5.552, 7.768], [3.116, 0.363, 9.758], [4.158, 9.413, 9.456], [4.503, 13.27, 7.889], [11.786, 8.401, 11.699], [2.782, 10.456, 2.587], [6.081, 6.792, 4.423], [2.09, 8.283, 5.729], [11.146, 8.713, 1.164], [4.075, 13.327, 11.867], [4.567, 6.61, 12.609], [6.672, 12.558, 8.842], [9.591, 11.697, 1.222], [12.922, 7.648, 2.475], [0.92, 12.801, 4.63], [3.355, 12.596, 1.581], [8.452, 7.077, 9.626]], "Ge": [[11.048, 11.894, 10.477], [1.772, 4.18, 12.462], [7.098, 1.176, 8.876], [6.26, 12.516, 11.291], [5.425, 12.103, 4.07], [7.181, 11.633, 0.809], [5.946, 4.683, 2.212], [1.591, 7.476, 11.263], [4.587, 8.06, 5.89], [0.464, 10.996, 2.974], [3.943, 5.59, 0.964], [9.41, 13.175, 3.171], [0.593, 3.941, 5.483], [10.016, 3.495, 1.246], [11.821, 5.693, 3.532], [1.463, 12.612, 0.007], [3.805, 10.987, 7.619], [4.109, 3.824, 4.964], [6.675, 5.358, 12.556], [10.382, 8.557, 9.693], [9.875, 13.765, 11.708], [9.805, 6.702, 0.82], [12.574, 1.02, 9.137], [13.237, 1.408, 11.618], [10.982, 10.418, 4.462]], "Se": [[9.406, 5.529, 2.993], [1.394, 12.461, 9.993], [1.622, 4.936, 0.889], [4.977, 2.631, 3.145], [6.739, 0.182, 0.75], [1.606, 7.13, 7.799], [12.574, 3.652, 2.425], [2.955, 2.142, 12.648], [6.111, 10.372, 2.504], [7.839, 7.315, 13.446], [9.06, 1.686, 3.719], [11.283, 1.272, 13.084], [5.434, 10.388, 5.953], [13.182, 6.822, 10.585], [7.098, 3.573, 0.277], [2.263, 5.237, 4.382], [7.124, 1.972, 6.636], [1.736, 10.582, 6.478], [11.471, 12.768, 4.261], [11.123, 5.123, 13.515], [9.17, 10.545, 10.231], [12.806, 10.605, 11.418], [5.619, 2.541, 10.127], [1.143, 8.463, 13.396], [13.244, 11.709, 0.948], [7.912, 12.339, 4.916], [0.646, 0.891, 3.029], [11.652, 12.745, 8.335], [5.891, 5.025, 5.982], [6.516, 10.54, 12.597], [12.544, 5.432, 5.81], [3.765, 7.565, 2.27], [3.43, 2.261, 6.603], [13.525, 3.748, 11.272], [0.531, 1.05, 7.514]]}}, "structure_relaxed_by_dft": {"cubic_cell_side_angstrom": 13.876, "positions_angstrom": {"As": [[9.462, 1.626, 9.823], [1.627, 3.184, 7.701], [10.855, 2.363, 7.856], [3.104, 9.056, 0.396], [3.079, 5.508, 11.008], [8.272, 8.788, 6.027], [1.732, 8.954, 9.403], [7.527, 0.572, 12.49], [7.106, 4.635, 10.19], [10.845, 4.636, 8.919], [9.922, 10.563, 6.719], [7.24, 8.853, 8.326], [2.462, 11.418, 11.927], [11.608, 8.914, 7.619], [9.476, 9.796, 2.738], [9.094, 1.122, 6.181], [5.155, 7.487, 8.209], [9.422, 3.865, 10.851], [13.096, 2.273, 4.434], [10.248, 7.346, 6.277], [1.018, 1.199, 13.812], [13.174, 9.417, 4.339], [3.446, 13.59, 3.635], [9.054, 5.76, 7.677], [3.166, 0.367, 9.882], [4.176, 9.376, 9.5], [4.537, 13.306, 7.985], [11.901, 8.434, 11.735], [2.709, 10.324, 2.511], [5.89, 6.828, 4.183], [2.051, 8.305, 5.812], [11.156, 8.806, 1.216], [4.08, 13.292, 11.973], [4.587, 6.567, 12.633], [6.732, 12.675, 8.908], [9.583, 11.853, 1.381], [12.95, 7.771, 2.53], [1.201, 12.968, 4.588], [3.489, 12.362, 1.466], [8.511, 7.183, 9.591]], "Ge": [[11.223, 12.084, 10.603], [1.753, 4.117, 12.516], [7.157, 1.233, 9.001], [6.299, 12.572, 11.377], [5.48, 11.925, 4.051], [7.192, 11.655, 0.849], [6.065, 4.678, 2.224], [1.503, 7.404, 11.292], [4.549, 8.059, 5.859], [0.476, 11.151, 2.976], [4.025, 5.513, 0.926], [9.262, 13.35, 3.379], [0.623, 3.972, 5.554], [10.016, 3.511, 1.27], [11.86, 5.716, 3.587], [1.514, 12.691, 0.031], [3.786, 11.006, 7.708], [4.178, 3.841, 4.952], [6.771, 5.39, 12.575], [10.429, 8.718, 9.767], [9.948, 0.021, 11.919], [9.849, 6.751, 0.878], [12.693, 1.141, 9.192], [13.284, 1.201, 11.879], [11.021, 10.598, 4.509]], "Se": [[9.39, 5.625, 3.033], [1.414, 12.574, 10.022], [1.695, 4.87, 0.878], [4.948, 2.645, 3.078], [6.726, 0.135, 0.827], [1.621, 7.082, 7.859], [12.662, 3.674, 2.493], [2.955, 2.086, 12.724], [6.107, 10.237, 2.438], [7.922, 7.355, 13.486], [9.198, 1.871, 3.88], [11.255, 1.306, 13.39], [5.428, 10.392, 6.025], [13.17, 6.791, 10.521], [7.29, 3.605, 0.197], [2.3, 5.265, 4.434], [7.06, 2.198, 6.85], [1.722, 10.614, 6.552], [11.419, 12.945, 4.35], [11.19, 5.163, 13.677], [9.293, 10.719, 10.416], [12.959, 10.623, 11.406], [5.747, 2.57, 10.378], [0.953, 8.311, 13.439], [13.325, 11.921, 0.979], [7.638, 12.648, 5.038], [0.839, 1.025, 3.148], [11.687, 12.921, 8.416], [6.03, 5.074, 5.814], [6.523, 10.589, 12.701], [12.627, 5.48, 5.879], [3.791, 7.52, 2.192], [3.524, 2.214, 6.563], [13.596, 3.591, 11.371], [0.635, 0.987, 7.574]]}}, "run_times": ["melt and quench on a learned NEP in LAMMPS, and an anneal on PET-MAD-S 1.6, 6 runs (100 atoms): 1,120 to 1,478 s each on 4 vCPUs (AMD EPYC).", "r²SCAN+rVV10 relaxation in VASP, 6 runs (100 atoms): 368 to 1,122 s each on 16 vCPUs (AMD EPYC, Intel Xeon).", "r²SCAN response to a field in VASP, 4 runs (100 atoms): 2,252 to 4,061 s each on 16 vCPUs (AMD EPYC, Intel Xeon).", "r²SCAN+rVV10 force constants in VASP, 4 runs (100 atoms): 419 to 735 s each on 16 vCPUs (AMD EPYC, Intel Xeon).", "r²SCAN+rVV10 elastic constants in VASP, 6 runs (100 atoms): 614 to 961 s each on 16 vCPUs (AMD EPYC, Intel Xeon).", "HSE06 levels in VASP, 4 runs (100 atoms): 115 to 214 s each on 16 vCPUs (AMD EPYC, Intel Xeon).", "r²SCAN optical spectrum in VASP, 4 runs (100 atoms): 337 to 696 s each on 16 vCPUs (Intel Xeon)."]}